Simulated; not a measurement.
{"formula": "LiBaMnO3", "space_group": "Cmcm", "property": "magnetic ordering temperature, exchange couplings and magnons", "method": {"name": "r²SCAN linear response, with a classical Monte Carlo", "program": "The DFT code and UppASD 6.0.2"}, "notes": ["These values belong to the calculated collinear order, which may well not be the real one, and another order would have others.", "The spins are turned slightly, with all the electrons free to relax, and the energy is mapped on E = −Σ J e·e over pairs of unit vectors, so a positive J favours parallel spins.", "The response leaves out the U with which the crystal was relaxed.", "The model leaves out anisotropy, which can hold a collinear order against a small gain.", "The Curie–Weiss temperature is much rougher than an ordering temperature, and can have the wrong sign where couplings compete.", "A coupling's neighbours are the number of such pairs that an atom of its first site has, on average.", "With the same couplings, quantum spins S would have mean-field and Curie–Weiss temperatures (S + 1)/S times as large as these classical ones.", "An element's sites are numbered as they come in the structure.", "The remaining notes are on the crystal's structure and ground state.", "In our tests on oxides, the gap in r²SCAN with a U missed measured ones by 0.5 eV on average, and was about as often too wide as too narrow.", "r²SCAN+U can choose the wrong magnetic order, or give one to a crystal that really has none."], "caution": "Some of these results are doubtful; see the notes after them.", "structure": {"cell": {"a": 5.469, "b": 10.305, "c": 5.435}, "sites": [["Li", "4c", 0, 0.0742, 0.25], ["Ba", "4c", 0, 0.7786, 0.25], ["Mn", "4c", 0, 0.4625, 0.25], ["O", "4c", 0, 0.262, 0.25], ["O", "8e", 0.2596, 0, 0]], "relaxed_in": "r²SCAN+U (U = 1.7 eV on Mn)", "starting_structure": "a calculated one from the Alexandria database"}, "values": {"neel_temperature_K": 45, "mean_field_temperature_K": 157, "curie_weiss_temperature_K": -159, "model_keeps_the_order": false, "magnon_bandwidth_meV": null, "mean_spins_with_what_they_induce_μB": {"Mn": 3.97}, "chief_couplings": [{"pair": "Mn–Mn", "distance_Å": 2.83, "neighbours": 2, "spins": "opposed", "J_meV": -18.7}, {"pair": "Mn–Mn", "distance_Å": 5.47, "neighbours": 2, "spins": "parallel", "J_meV": -0.48}, {"pair": "Mn–Mn", "distance_Å": 5.83, "neighbours": 4, "spins": "opposed", "J_meV": -1.0}, {"pair": "Mn–Mn", "distance_Å": 5.83, "neighbours": 4, "spins": "parallel", "J_meV": 0.0}]}, "ground_state": {"method": "r²SCAN+U", "program": "dft", "energy_above_hull_meV_per_atom": 18, "magnetic_order": "antiferromagnetic"}, "notes_on_the_results": {"notes": ["In this calculation it is an insulator. The moment on O1 (0.16 μB) counts as induced, and not as a spin. Induced moments are by Hirshfeld's partitioning.", "All of one atom's couplings add up to: Mn +40.3 meV. In such a sum each counts as positive where it favours this order. The model fades them out between 7 and 14 Å, and each sum is of the faded ones, though the chief couplings are given whole. In the model, parallel spins lie 41 meV per spin above this order, with the structure held.", "Cooled in UppASD, the model ends in a spiral or canted state, 0.20 meV per spin below this order. That gain is 1.0% of the cooled state's energy. In that state the Mn–Mn pairs at 5.47 Å that are parallel in this order have a mean cosine of −0.14, and the Mn–Mn pairs at 5.83 Å that are opposed in this order have a mean cosine of −0.66.", "In a classical Monte Carlo (UppASD) the cooled state orders at 45 K, against 157 K in mean field. That state isn't the collinear order that was calculated, but is nearly level with it and has no net moment either, so its temperatures are taken for the crystal's.", "The response is on a k-mesh of 162 points, with a smearing of 0.05 eV.", "For Cr, Mn, Fe and Ni, r²SCAN's couplings are usually too strong (judging by Alaei et al., arXiv:2504.15764). Classical spins order too low, which partly hides that in the temperature."]}, "run_times": {"this_property": ["r²SCAN single point (12 atoms, 96 k-points, spin-polarised, light settings): 23 s on 4 vCPUs (AMD EPYC).", "r²SCAN single point with exchange couplings (12 atoms, 162 k-points, spin-polarised): 16 min on 16 vCPUs (Intel Xeon).", "UppASD, classical Heisenberg Monte Carlo temperature scan with the model's ground state (2 spins and 144 couplings per cell, supercells of some thousands of spins): 76 s on 2 vCPUs (AMD EPYC).", "Together these used 4.2 vCPU-hours."]}}